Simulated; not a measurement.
{"formula": "KNiP3O9", "space_group": "R3", "property": "effective masses", "method": {"name": "r²SCAN+U without spin–orbit coupling or phonons, as the bare bands' conductivity masses, averaged over each edge's carriers at 300 K", "program": "The DFT code and BoltzTraP2 26.3.1"}, "notes": ["A carrier's mass is the harmonic mean over directions.", "The distance to the next band is the least at one k-point, among the states within 0.1 eV of the edge.", "A density-of-states mass is that of one band with both spins which would hold as many carriers.", "The moments are held in their order, which a real crystal may have lost at 300 K. Another order, even of nearly the same energy, can halve or double a heavy mass.", "These masses can depend strongly on the U, and with the same U two codes differed by a quarter in one of our tests. Real carriers in such a crystal may hop as small polarons, which are left out.", "Coordinates of k are in the reciprocal axes of the conventional cell.", "The remaining notes are on the crystal's structure and ground state.", "In our tests on oxides of divalent Mn or Ni, the gap in r²SCAN with a U was mostly too narrow, by up to 1.8 eV.", "r²SCAN+U can choose the wrong magnetic order, or give one to a crystal that really has none."], "caution": "Some of these results are doubtful; see the notes after them.", "values": {"electron_mass_mₑ": 24, "electron_masses_by_direction_mₑ": {"in the ab plane": 22, "along c": 29}, "electron_density_of_states_mass_mₑ": 17, "effective_density_of_conduction_states_at_300_K_per_cm3": 1.7e+21, "conduction_bottom_at": "near k = (0, 0, 0.37)", "distance_to_the_next_conduction_band_of_its_spin_eV": 0.0, "distance_to_the_conduction_bottom_of_the_other_spin_eV": 0.68, "hole_mass_mₑ": 11, "hole_masses_by_direction_mₑ": {"in the ab plane": 10, "along c": 14}, "hole_density_of_states_mass_mₑ": 14, "effective_density_of_valence_states_at_300_K_per_cm3": 1.4e+21, "valence_top_at": "zone-boundary point k = (0.5, 0, 0.5)", "distance_to_the_next_valence_band_of_its_spin_eV": 0.0, "distance_to_the_valence_top_of_the_other_spin_eV": 0.01}, "structure": {"cell": {"a": 10.107, "c": 6.968}, "sites": [["K", "3a", 0, 0, 0], ["Ni", "3a", 0, 0, 0.4922], ["P", "9b", 0.1051, 0.7615, 0.3592], ["O", "9b", 0.0538, 0.7016, 0.5742], ["O", "9b", 0.0778, 0.89, 0.316], ["O", "9b", 0.1881, 0.0732, 0.6671]], "relaxed_in": "r²SCAN+U (U = 2.4 eV on Ni)", "starting_structure": "a measured one from the Crystallography Open Database"}, "ground_state": {"method": "r²SCAN+U", "program": "dft", "energy_above_hull_meV_per_atom": 0, "magnetic_order": "ferromagnetic", "kind_of_order_is_decided_in_this_method": false}, "notes_on_the_results": {"notes": ["The valence band comes within 0.02 eV of its top at a point near k = (0, 0, 0.37) too.", "The remaining notes are on the crystal's structure and ground state.", "The magnetic order is undecided, since the lowest states are too close to rank with confidence."], "on_the_method": {"known_error": "We have no test on magnets or on bands as narrow as its electrons' and holes', whose masses depend strongly on the functional and the U, and whose real carriers often hop as small polarons."}}, "run_times": {"this_property": ["r²SCAN+U single point with band energies, 5 runs (14 atoms, 256 k-points, spin-polarised): from 14 s (bands at 1 k-point) to 60 s (bands at 320 k-points) on 16 vCPUs (AMD EPYC), summing to 3.2 min.", "BoltzTraP2, band interpolation and Boltzmann transport (14 atoms, 9 bands, 287 irreducible k-points): 6 s on 4 vCPUs (Intel Xeon).", "Together these used 52 vCPU-minutes."]}}